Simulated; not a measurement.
{"formula": "Ba2Sr3Al5Sn", "space_group": "P-6m2", "property": "Bader charges", "method": {"name": "r²SCAN, with Bader's analysis of the density", "program": "our DFT code", "known_error": "In our tests on over 100 crystals, our DFT code's and VASP's mean charges of an element differed by 0.01 e in the median, and by about 0.3 e at most, in perchlorates, where our DFT code's match a calculation with all the electrons."}, "notes": ["Sites are numbered by element in the order of the structure's list, and are given only where an element's atoms differ by 0.05 e or more.", "A Bader charge is not an oxidation state: in a salt it's usually smaller, and in an alloy it also counts how the atoms share the space.", "Our own script averages the atoms' charges, and gives any maximum of the density on a bond between two like atoms of a non-metal or metalloid to those atoms.", "Electrons between the atoms, as in an electride, count as an atom's unless the density has a maximum there.", "The values leave out spin–orbit coupling."], "caution": "The crystal's structure or ground state is in some doubt; see the notes after the results.", "values": {"mean_charges_e": {"Ba": 0.99, "Sr": 1.27, "Al": -0.7, "Sn": -2.32}, "charges_of_unlike_sites_e": {"Al1": -1.01, "Al2": -0.49}, "mean_basin_volumes_Å3": {"Ba": 28.3, "Sr": 23.9, "Al": 28.5, "Sn": 64.1}}, "structure": {"cell": {"a": 5.935, "c": 10.969}, "sites": [["Ba", "2g", 0, 0, 0.3258], ["Sr", "1c", "1/3", "2/3", 0], ["Sr", "2i", "2/3", "1/3", 0.1959], ["Al", "2h", "1/3", "2/3", 0.3137], ["Al", "3k", 0.5078, 0.4922, 0.5], ["Sn", "1a", 0, 0, 0]], "relaxed_in": "r²SCAN", "starting_structure": "a calculated one from the Open Quantum Materials Database"}, "ground_state": {"method": "r²SCAN", "program": "our DFT code", "energy_above_hull_meV_per_atom": 35, "magnetic_order": "none"}, "notes_on_the_results": {"notes": ["The remaining notes are on the crystal's structure and ground state.", "The crystal lies 35 meV per atom above another structure of this formula, one from OQMD in space group P-6m2 too but with its atoms arranged differently."]}, "run_times": {"this_property": ["Our DFT code, r²SCAN single point with Bader charges (11 atoms, 405 k-points): 56 s on 4 vCPUs (Intel Xeon)."]}}